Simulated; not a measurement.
{"formula": "AcSc(PO4)2", "space_group": "P-3m1", "property": "refractive index and optical absorption", "method": {"name": "r²SCAN by independent particles, moved to HSE06's gap, without excitons, local fields, phonons or spin–orbit coupling", "program": "dft", "known_error": "In our tests on 54 crystals with direct gaps over 1.2 eV, it missed the refractive index measured below the gap by 3% on average, while Abbe numbers were about a quarter too high, and absorption near the edge was often only half the measured."}, "notes": ["The onsets share the error of HSE06's gap. In our tests on 19 crystals other than halides to which it gave over 6 eV, HSE06 missed the measured gap, mostly an edge of absorption, by 0.65 eV on average, and was usually too narrow.", "The remaining notes are on the crystal's structure and ground state.", "The gap in r²SCAN is typically 20 to 30% too narrow, by our tests."], "values": {"refractive_index_at_long_wavelengths": 1.7, "electronic_permittivity": 2.88, "refractive_index_at_589_nm": 1.71, "refractive_index_at_589_nm_by_polarisation": {"across c": 1.7, "along c": 1.74}, "birefringence_at_long_wavelengths": 0.033, "birefringence_at_589_nm": 0.033, "abbe_number": 61, "onset_of_direct_absorption_at_1_per_μm_eV": 6.43, "onset_above_band_gap_eV": 0.39, "onset_of_direct_absorption_at_10_per_μm_eV": 6.8, "direct_absorption_at_589_nm_per_μm": 0, "efficiency_of_an_ideal_solar_cell_0.5_μm_thick_by_direct_absorption_percent": 0.0}, "structure": {"cell": {"a": 5.199, "c": 7.126}, "sites": [["Sc", "1a", 0, 0, 0], ["Ac", "1b", 0, 0, 0.5], ["P", "2d", "1/3", "2/3", 0.2633], ["O", "2d", "1/3", "2/3", 0.4781], ["O", "6i", 0.1722, 0.8278, 0.1932]], "relaxed_in": "r²SCAN", "starting_structure": "a calculated one from the Alexandria database"}, "ground_state": {"method": "r²SCAN", "program": "dft", "energy_above_hull_meV_per_atom": 41, "magnetic_order": "none"}, "notes_on_the_results": {"notes": ["Every transition is moved up by 1.33 eV, which makes the least direct gap 6.04 eV, as in HSE06. That is also its band gap.", "The transition across r²SCAN's least direct gap, at Γ, is forbidden or nearly so: its Kane energy 2|p|²/m is under 0.01 eV. The first transition at that point whose mean Kane energy is 1 eV or more lies 0.39 eV higher.", "Direct absorption that is under 1 per μm, but can still matter in a thick piece, begins at the least direct gap of 6.04 eV.", "Some polarisation reaches 1 per μm at 6.42 eV, and at 6.65 eV all of them do, a spread of 0.23 eV. By axis, it is first reached at 6.42 eV across c and 6.65 eV along c.", "Up to 13 eV, the mean ε₂, smoothed by 0.1 eV, has peaks of 1.5 at 7.6 eV, 2.7 at 9.7 eV and 3.8 at 11.1 eV."]}, "run_times": {"this_property": ["HSE06 single point with band energies (12 atoms, 36 k-points, bands at 3 k-points): 23 s on 16 vCPUs (Intel Xeon).", "r²SCAN single point with independent-particle optics, 2 runs (12 atoms, 108 k-points): 12 s (1 k-point for the optics, 41 empty bands) and 8.3 min (54 empty bands, k·p interpolation between the k-points) on 4 vCPUs (Intel Xeon).", "Together these used 40 vCPU-minutes."]}}